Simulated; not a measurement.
{"material": "amorphous HfSiO₄", "defect": "interstitial B", "method": "These results are calculated by density functional theory, in the hybrid HSE06 unless a key names another functional. The film is modelled by 6 periodic cells, with no surface, which were chosen from 8 for a low energy, a wide gap and few dangling bonds. First the learned potential PET-MAD-S 1.6 quenched them from the melt at about 70 K/ps, with springs to keep hot anions from pairing. r²SCAN then aged each by keeping whichever of over 100 local disturbances lowered it, and r²SCAN+rVV10 relaxed it to zero stress. Plain r²SCAN then relaxed its atoms once more. Each site is a random hollow of a cell. The film only relaxes about the defect, and isn't melted or annealed with it, so an impurity that was there during growth may be bonded otherwise. The search can move the defect by a bond or more, and to another place at each charge. Our plane-wave PAW DFT code relaxed each charge at fixed volume and spin, first in r²SCAN (500 eV) from distorted starts and from the neighbouring charges' structures, and then in HSE06 (450 eV) from the best of those, at Γ. Spin–orbit coupling and zero-point motion are left out. Charged cells have Kumagai and Oba's correction, and vertical levels that of Gake et al., both in our own code, with the film's dielectric constants from perturbation theory in r²SCAN, at Γ in one to three of its cells.", "known_error": "In our tests, mostly on vacancies, H and main-group guests in oxides and nitrides, a site's thermodynamic level in HSE06 moved by 0.05 eV in VASP at the same structures (root mean square), by 0.2 in a cell four times as large, and by 0.2 with 60% more starts, which moved a mean of six sites by 0.1. Most hardly moved, and a few by 1 eV or more. Those starts moved HSE06's vertical levels by 0.4 eV, and formation energies in both HSE06 and r²SCAN by 0.2, apart from two sites in Si₃N₄. Where we compared them, HSE06's gaps of such cells lay from about 1.5 eV under measured ones (SiO₂ and AlN) to about 1 over (Nb₂O₅), so whether a level near an edge is in a real film's gap isn't settled.", "check_against_measurements": "In HSE06, eleven vertical levels in amorphous oxides were 0.9 eV from measured absorption, photoemission and detrapping energies (root mean square), which misses our bar of 0.6, though an absorption also has the attraction that these leave out. The error in a change was 1.2 eV, against 2.1 for predicting none. HSE06's thermodynamic levels in two silicate glasses failed against redox potentials in melts: under 80% of pairs were in order, and changes were worse than predicting none. A melt compensates each charge and these cells don't, and the errors follow the defect's charge, by about 1 eV for each unit.", "definitions": "A level is the Fermi level at which two relaxed charges are equal in energy, whatever barrier lies between them. A vertical level keeps the atoms of its first charge, and has no attraction between electron and hole. Each method's edges are its own highest filled and lowest empty levels of the same cell with nothing added. They can be tail states, and they and the film's own traps can lie on the miscoordinated atoms that a fast quench leaves. U is the level at which a charge gains an electron less that at which it loses one. It is given only at sites where every carrier is on or beside the defect, and the spin on the B changes in both steps with no bond between anions made or broken, so its mean needn't be the difference of the mean levels. A carrier counts as spread if under about half of it lies in a sphere of 15 atoms' volume. So small a cell can't hold a shallow, hydrogen-like state. A state with no unpaired electron is spin-restricted. Each method has its own state of each charge, which is the lowest that it found, except that one with a spread carrier has to be 0.7 eV lower to count, and one with a carrier trapped elsewhere 0.5 eV. Charges that weren't tried can be lower, as the film itself can trap further carriers. A bond is any contact within 0.45 Å of the covalent radii's sum that no third atom bridges at over 80°. Formation energies have the Fermi level at the method's own valence edge, and exchange atoms with α-rhombohedral B. They leave out what the glass itself gained, where undoing the defect shows a gain. If the B held all the change, its formal valence would be the charge. An atom's spin or share is that in its Voronoi cell.", "charges_tried": ["+3", "+2", "+1"], "site": "5 of 6", "place_angstrom": [6.3, 6.87, 0.0], "the_host_cells_atoms_by_number_of_bonds_in_r2scan": {"Hf": {"5": 5, "6": 9, "7": 4}, "O": {"2": 40, "3": 29, "4": 3}, "Si": {"4": 18}}, "structure_before_relaxing_made_from_the_r2scan_host": {"lattice_angstrom": [[11.917, 0.089, -0.048], [0.1, 10.959, -0.023], [-0.044, -0.022, 11.707]], "positions_angstrom": {"Hf1": [8.77, 1.28, 11.3], "Hf2": [3.52, 7.93, 1.06], "Hf3": [5.63, 10.28, 0.23], "Hf4": [7.26, 10.35, 9.0], "Hf5": [11.68, 1.98, 4.82], "Hf6": [3.83, 9.63, 4.35], "Hf7": [6.43, 8.06, 6.2], "Hf8": [4.87, 8.41, 9.19], "Hf9": [7.52, 6.52, 8.94], "Hf10": [10.15, 3.34, 2.2], "Hf11": [7.11, 8.44, 2.9], "Hf12": [7.24, 3.29, 9.19], "Hf13": [11.33, 5.19, 5.19], "Hf14": [0.29, 3.2, 10.49], "Hf15": [1.76, 10.79, 9.39], "Hf16": [8.92, 8.49, 11.28], "Hf17": [0.06, 0.48, 0.44], "Hf18": [10.35, 4.05, 7.98], "O19": [3.36, 3.97, 8.41], "O20": [3.06, 6.53, 9.05], "O21": [10.43, 0.71, 10.25], "O22": [10.52, 1.32, 3.08], "O23": [12.01, 10.23, 8.63], "O24": [5.75, 6.94, 8.07], "O25": [9.33, 9.65, 9.22], "O26": [10.73, 4.71, 10.14], "O27": [1.11, 6.04, 4.98], "O28": [8.04, 8.33, 4.79], "O29": [8.25, 10.84, 2.82], "O30": [1.53, 7.56, 7.08], "O31": [10.36, 8.79, 5.96], "O32": [9.82, 6.41, 4.9], "O33": [5.85, 2.89, 10.71], "O34": [8.52, 4.91, 8.46], "O35": [10.9, 3.3, 6.06], "O36": [6.68, 6.6, 2.67], "O37": [0.69, 7.6, 9.62], "O38": [2.1, 0.93, 7.92], "O39": [6.04, 6.36, 5.38], "O40": [10.88, 8.17, 11.49], "O41": [10.05, 0.55, 7.5], "O42": [5.52, 9.01, 1.8], "O43": [1.62, 1.9, 5.44], "O44": [7.21, 8.32, 9.88], "O45": [6.12, 0.85, 1.35], "O46": [4.07, 4.96, 10.86], "O47": [11.17, 2.48, 0.46], "O48": [8.79, 6.39, 10.75], "O49": [5.72, 9.12, 4.58], "O50": [7.51, 0.25, 7.24], "O51": [1.34, 0.48, 1.91], "O52": [11.59, 3.72, 3.56], "O53": [8.39, 8.41, 1.4], "O54": [8.7, 1.75, 5.4], "O55": [8.72, 2.66, 7.79], "O56": [5.89, 9.38, 7.68], "O57": [8.45, 2.06, 1.49], "O58": [3.17, 10.62, 5.87], "O59": [5.26, 4.59, 3.55], "O60": [1.71, 7.49, 0.34], "O61": [3.64, 10.64, 0.53], "O62": [10.53, 9.63, 3.43], "O63": [11.61, 11.06, 5.31], "O64": [3.98, 2.03, 6.62], "O65": [7.8, 10.4, 11.31], "O66": [11.17, 5.58, 7.12], "O67": [5.84, 3.29, 7.88], "O68": [8.3, 7.44, 7.07], "O69": [1.64, 4.57, 10.28], "O70": [4.63, 8.21, 11.17], "O71": [11.74, 2.81, 8.69], "O72": [3.7, 0.37, 3.22], "O73": [0.91, 9.76, 11.18], "O74": [3.19, 7.84, 5.03], "O75": [5.96, 4.7, 0.99], "O76": [5.39, 10.35, 9.91], "O77": [4.39, 4.5, 6.05], "O78": [10.21, 10.81, 1.0], "O79": [7.63, 1.3, 9.68], "O80": [8.87, 3.71, 3.67], "O81": [2.84, 9.01, 8.9], "O82": [6.82, 2.05, 3.62], "O83": [2.78, 9.19, 2.49], "O84": [6.51, 5.19, 10.09], "O85": [8.66, 3.46, 10.85], "O86": [9.91, 4.9, 1.0], "O87": [6.94, 3.88, 5.46], "O88": [0.75, 8.63, 4.77], "O89": [1.23, 1.33, 10.74], "O90": [4.13, 6.35, 1.94], "Si91": [8.7, 1.27, 6.96], "Si92": [7.29, 1.24, 2.34], "Si93": [7.84, 2.89, 4.58], "Si94": [0.51, 8.15, 11.15], "Si95": [2.66, 1.13, 6.41], "Si96": [5.55, 4.38, 11.16], "Si97": [5.65, 4.84, 5.11], "Si98": [10.5, 10.73, 8.84], "Si99": [9.23, 7.66, 5.71], "Si100": [9.9, 10.86, 2.62], "Si101": [9.46, 4.92, 11.15], "Si102": [11.31, 9.56, 4.89], "Si103": [1.93, 7.63, 8.61], "Si104": [4.38, 3.44, 7.26], "Si105": [5.5, 5.56, 2.29], "Si106": [2.92, 10.8, 1.99], "Si107": [3.04, 4.97, 9.63], "Si108": [1.69, 7.47, 5.45], "B109": [6.3, 6.87, 0.0]}}, "gap_in_hse06_ev": 5.92, "gap_in_r2scan_ev": 4.71, "levels": [{"charges": "+3/+2", "above_valence_edge_in_hse06_ev": 3.64, "below_conduction_edge_in_hse06_ev": 2.28, "above_valence_edge_in_r2scan_ev": 2.7, "notes_on_hse06": ["Here a carrier lies mainly on the film's atoms beyond the defect's first neighbours at charge +2, in a trap that the film has anyway or that the defect made."]}, {"charges": "+2/+1", "above_valence_edge_in_hse06_ev": 3.68, "below_conduction_edge_in_hse06_ev": 2.24, "above_valence_edge_in_r2scan_ev": 2.86, "notes_on_hse06": ["Here a carrier lies mainly on the film's atoms beyond the defect's first neighbours at charge +2, in a trap that the film has anyway or that the defect made."]}], "vertical_levels": [{"from_charge": "+1", "to_charge": "+2", "above_valence_edge_in_hse06_ev": 1.38, "below_conduction_edge_in_hse06_ev": 4.54}], "states_in_hse06": [{"charge": "+3", "unpaired_electrons": 0, "lowest_of_the_charges_tried_at_fermi_levels": "below 3.64 eV", "formation_energy_in_r2scan_ev": -5.78, "correction_included_in_hse06_ev": 1.5, "bonds_of_the_added_B": "O at 1.38, O at 1.48, O at 1.51, O at 1.56 Å", "unpaired_electrons_tried_in_either_method": [0], "starts": {"HSE06": 2, "r²SCAN": 13}, "largest_force_ev_per_angstrom": 0.025, "relaxed_positions_of_atoms_that_moved_over_0.15_angstrom": {"Hf1": [8.89, 1.41, 11.3], "Hf4": [7.22, 10.42, 9.18], "Hf7": [6.69, 8.34, 6.05], "Hf8": [4.68, 8.34, 9.19], "Hf9": [7.96, 6.92, 8.91], "Hf11": [7.08, 8.15, 2.91], "Hf15": [1.52, 10.73, 9.16], "Hf16": [9.07, 8.64, 11.58], "Hf17": [0.02, 0.35, 0.32], "O19": [3.5, 3.89, 8.9], "O21": [10.29, 0.36, 10.19], "O23": [11.81, 10.0, 8.44], "O24": [5.95, 6.65, 9.44], "O25": [9.11, 9.31, 9.17], "O26": [10.73, 4.66, 9.99], "O27": [1.07, 6.2, 4.9], "O28": [8.2, 8.34, 4.69], "O31": [10.52, 8.68, 5.88], "O32": [9.85, 6.36, 4.68], "O33": [6.0, 3.71, 10.76], "O34": [8.22, 5.04, 8.54], "O36": [6.54, 6.33, 2.97], "O37": [0.63, 7.45, 9.64], "O38": [2.01, 0.79, 7.71], "O39": [6.13, 6.56, 5.81], "O40": [10.98, 8.13, 11.62], "O41": [9.72, 0.34, 7.54], "O42": [5.61, 8.83, 1.72], "O43": [1.65, 1.67, 5.17], "O44": [7.19, 8.16, 10.64], "O46": [3.97, 5.27, 11.22], "O47": [10.97, 2.32, 0.25], "O48": [8.99, 6.45, 10.65], "O49": [5.81, 9.14, 4.45], "O50": [7.23, 0.25, 7.37], "O51": [1.37, 0.36, 1.71], "O53": [8.52, 8.29, 1.61], "O54": [8.46, 1.73, 5.48], "O56": [6.28, 8.76, 7.99], "O58": [3.64, 10.85, 5.87], "O59": [4.86, 4.78, 4.2], "O61": [3.7, 10.3, 0.51], "O63": [11.4, 11.14, 5.38], "O64": [3.61, 2.49, 6.59], "O66": [10.93, 5.62, 7.02], "O67": [5.73, 2.74, 8.1], "O68": [8.48, 7.47, 6.95], "O69": [1.6, 4.59, 10.45], "O70": [4.83, 7.94, 11.13], "O73": [0.91, 9.7, 11.01], "O74": [3.25, 7.93, 5.18], "O75": [5.4, 4.32, 1.6], "O76": [5.34, 10.18, 9.9], "O77": [4.75, 4.79, 6.83], "O79": [7.53, 1.38, 9.81], "O84": [6.34, 6.15, 11.8], "O88": [0.93, 8.88, 4.87], "O89": [1.09, 1.24, 10.57], "O90": [3.99, 6.41, 2.28], "Si91": [8.47, 1.24, 7.02], "Si96": [5.44, 4.78, 11.77], "Si97": [5.69, 5.02, 5.56], "Si98": [10.31, 10.43, 8.77], "Si99": [9.39, 7.6, 5.57], "Si104": [4.37, 3.43, 7.62], "Si105": [5.19, 5.43, 2.77], "Si106": [2.92, 10.66, 1.91], "Si107": [3.04, 5.03, 9.93], "B109": [6.18, 7.16, -0.85]}}, {"charge": "+2", "unpaired_electrons": 1, "carriers": "some trapped elsewhere in the film", "lowest_of_the_charges_tried_at_fermi_levels": "above 3.64 eV and below 3.68 eV", "formation_energy_in_r2scan_ev": -3.08, "correction_included_in_hse06_ev": 0.78, "bonds_of_the_added_B": "O at 1.38, O at 1.48, O at 1.52, O at 1.53 Å", "atoms_with_most_spin": [{"atom": "Hf8", "spin": 0.4, "from_the_added_atom_angstrom": 2.6, "bonds": "O at 2.07, O at 2.08, O at 2.10, O at 2.12, O at 2.14, O at 2.62 Å"}, {"atom": "Hf7", "spin": 0.26, "from_the_added_atom_angstrom": 4.9, "bonds": "O at 1.87, O at 2.03, O at 2.06, O at 2.10, O at 2.23 Å"}], "other_minima": [{"uncorrected_energy_over_this_in_hse06_ev": 0.26, "unpaired_electrons": 1}, {"uncorrected_energy_over_this_in_hse06_ev": 0.63, "unpaired_electrons": 1, "carriers": "on or beside the defect"}], "unpaired_electrons_tried_in_either_method": [1], "starts": {"HSE06": 4, "r²SCAN": 24}, "largest_force_ev_per_angstrom": 0.03, "relaxed_positions_of_atoms_that_moved_over_0.15_angstrom": {"Hf1": [8.92, 1.45, 11.3], "Hf3": [5.85, 10.05, 0.2], "Hf4": [7.33, 10.53, 9.11], "Hf7": [6.56, 8.21, 6.13], "Hf8": [4.82, 8.43, 9.02], "Hf9": [8.04, 7.07, 8.95], "Hf11": [7.05, 8.11, 2.95], "Hf12": [7.24, 3.45, 9.25], "Hf15": [1.53, 10.7, 9.17], "Hf16": [9.1, 8.66, 11.66], "Hf17": [0.07, 0.36, 0.34], "O19": [3.45, 3.84, 8.88], "O21": [10.32, 0.34, 10.23], "O23": [11.8, 10.04, 8.4], "O24": [6.06, 6.74, 9.45], "O25": [9.2, 9.18, 9.27], "O27": [1.0, 6.24, 4.88], "O29": [8.35, 10.93, 2.9], "O32": [9.82, 6.39, 4.67], "O33": [6.03, 3.72, 10.76], "O34": [8.33, 5.14, 8.59], "O36": [6.53, 6.27, 2.97], "O38": [1.96, 0.81, 7.74], "O39": [6.16, 6.41, 5.77], "O40": [11.01, 8.11, 11.64], "O41": [9.43, 0.23, 7.72], "O42": [5.61, 8.75, 1.7], "O43": [1.6, 1.76, 5.24], "O44": [7.12, 8.26, 10.88], "O45": [6.18, 0.62, 1.36], "O46": [3.95, 5.23, 11.19], "O47": [10.98, 2.32, 0.27], "O48": [8.98, 6.52, 10.75], "O50": [7.03, 0.5, 7.39], "O51": [1.48, 0.41, 1.65], "O53": [8.53, 8.34, 1.7], "O54": [8.47, 1.71, 5.49], "O56": [6.68, 8.77, 8.11], "O58": [3.49, 10.78, 5.83], "O59": [4.8, 4.73, 4.13], "O61": [3.81, 10.29, 0.46], "O62": [10.68, 9.69, 3.48], "O63": [11.33, 11.18, 5.48], "O64": [3.73, 2.33, 6.65], "O65": [7.96, 10.51, 11.27], "O66": [10.96, 5.69, 7.02], "O67": [5.79, 2.96, 8.09], "O68": [8.46, 7.39, 6.95], "O69": [1.59, 4.58, 10.45], "O70": [4.78, 7.96, 11.05], "O72": [3.77, 0.29, 3.09], "O73": [0.9, 9.7, 11.02], "O75": [5.38, 4.29, 1.57], "O76": [5.46, 10.23, 9.81], "O77": [4.56, 4.75, 6.72], "O78": [10.24, 10.66, 1.03], "O79": [7.59, 1.49, 9.82], "O84": [6.27, 6.17, 11.82], "O88": [0.91, 8.94, 4.96], "O89": [1.09, 1.25, 10.55], "O90": [3.99, 6.39, 2.23], "Si91": [8.38, 1.32, 7.05], "Si96": [5.41, 4.78, 11.75], "Si97": [5.6, 4.92, 5.51], "Si98": [10.31, 10.37, 8.84], "Si99": [9.33, 7.61, 5.57], "Si104": [4.36, 3.43, 7.6], "Si105": [5.17, 5.41, 2.73], "Si106": [3.03, 10.67, 1.86], "Si107": [3.03, 5.01, 9.89], "B109": [6.14, 7.21, -0.81]}}, {"charge": "+1", "unpaired_electrons": 0, "carriers": "on or beside the defect", "lowest_of_the_charges_tried_at_fermi_levels": "above 3.68 eV", "formation_energy_in_r2scan_ev": -0.22, "correction_included_in_hse06_ev": 0.17, "bonds_of_the_added_B": "O at 1.43, O at 1.48, O at 1.50 Å", "unpaired_electrons_tried_in_either_method": [0, 2], "starts": {"HSE06": 1, "r²SCAN": 35}, "largest_force_ev_per_angstrom": 0.011, "relaxed_positions_of_atoms_that_moved_over_0.15_angstrom": {"Hf1": [8.97, 1.48, 11.28], "Hf2": [3.81, 7.91, 0.94], "Hf3": [5.96, 10.08, 0.09], "Hf4": [7.4, 10.65, 9.05], "Hf8": [4.84, 8.65, 8.88], "Hf9": [8.02, 7.16, 8.99], "Hf11": [7.09, 8.16, 2.95], "Hf12": [7.28, 3.55, 9.25], "Hf15": [1.54, 10.75, 9.18], "Hf16": [9.19, 8.65, 11.67], "Hf18": [10.28, 4.21, 7.99], "O19": [3.02, 3.87, 8.45], "O21": [10.36, 0.4, 10.21], "O23": [11.81, 10.15, 8.33], "O24": [5.97, 6.96, 9.43], "O25": [9.32, 9.15, 9.33], "O26": [10.86, 4.92, 10.05], "O27": [0.97, 6.22, 4.91], "O29": [8.37, 10.95, 2.84], "O32": [9.81, 6.44, 4.71], "O33": [6.68, 4.48, 10.87], "O34": [8.37, 5.21, 8.6], "O36": [6.56, 6.33, 2.79], "O39": [6.29, 6.34, 5.63], "O40": [11.11, 8.06, 11.71], "O41": [9.27, 0.22, 7.82], "O42": [5.71, 8.83, 1.64], "O44": [7.11, 8.3, 10.97], "O45": [6.23, 0.72, 1.26], "O46": [4.09, 4.63, 10.75], "O47": [11.05, 2.34, 0.35], "O48": [8.96, 6.56, 10.79], "O49": [5.78, 9.05, 4.41], "O50": [6.95, 0.75, 7.42], "O51": [1.58, 0.4, 1.64], "O53": [8.62, 8.37, 1.72], "O54": [8.53, 1.69, 5.47], "O56": [6.9, 8.9, 8.12], "O58": [3.33, 10.76, 5.73], "O59": [4.93, 4.69, 4.0], "O60": [2.03, 7.55, 0.13], "O61": [3.89, 10.31, 0.39], "O62": [10.65, 9.72, 3.53], "O63": [11.35, 11.21, 5.54], "O64": [3.95, 2.19, 6.59], "O65": [8.05, 10.54, 11.21], "O66": [11.02, 5.72, 7.05], "O67": [5.57, 3.24, 8.43], "O68": [8.45, 7.35, 6.98], "O69": [1.59, 4.53, 10.5], "O70": [4.7, 8.4, 6.98], "O71": [11.59, 2.88, 8.66], "O72": [3.86, 0.26, 3.06], "O73": [0.88, 9.73, 11.01], "O74": [3.12, 7.82, 4.85], "O75": [5.32, 4.41, 1.42], "O76": [5.53, 10.4, 9.74], "O77": [4.56, 4.72, 6.56], "O78": [10.32, 10.66, 1.05], "O79": [7.53, 1.61, 9.91], "O83": [2.93, 9.1, 2.38], "O84": [5.43, 6.6, 11.79], "O85": [8.98, 3.53, 10.68], "O87": [6.86, 3.78, 5.54], "O88": [0.85, 8.92, 5.0], "O89": [1.11, 1.28, 10.57], "O90": [3.96, 6.48, 2.25], "Si91": [8.36, 1.4, 7.04], "Si94": [0.65, 8.08, 11.13], "Si96": [5.38, 4.96, 11.63], "Si97": [5.66, 4.89, 5.41], "Si98": [10.34, 10.39, 8.86], "Si101": [9.61, 5.05, 11.09], "Si102": [11.32, 9.69, 5.04], "Si104": [4.27, 3.46, 7.51], "Si105": [5.17, 5.49, 2.63], "Si106": [3.14, 10.66, 1.81], "Si107": [2.92, 4.89, 9.7], "B109": [5.9, 7.57, -0.9]}}]}